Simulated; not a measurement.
{"formula": "Cs2Pt3S4", "space_group": "Fmmm", "property": "refractive index and optical absorption", "method": {"name": "r²SCAN+rVV10 by independent particles, moved to HSE06's gap, without excitons, local fields, phonons or spin–orbit coupling", "program": "dft", "known_error": "In our tests on 54 crystals with direct gaps over 1.2 eV, it missed the refractive index measured below the gap by 3% on average, while Abbe numbers were about a quarter too high, and absorption near the edge was often only half the measured."}, "notes": ["If p, d or f levels of Pt form a band edge, spin–orbit coupling mixes them, which can brighten a weak or forbidden transition, though not one that parity forbids, and can shrink the spread between polarisations.", "The onsets share the error of HSE06's gap. In our tests on nine compounds of Pd, Pt or Ir without moments, none an oxide, fluoride or chloride, HSE06 missed the measured gap by 0.3 eV on average, either way.", "Coordinates of k are in the reciprocal axes of the conventional cell.", "The remaining notes are on the crystal's structure and ground state.", "The gap in r²SCAN+rVV10 is typically 20 to 30% too narrow, by our tests."], "caution": "The crystal's structure or ground state is in some doubt; see the notes after the results.", "structure": {"cell": {"a": 6.414, "b": 10.937, "c": 13.447}, "sites": [["Cs", "8i", 0, 0, 0.3444], ["Pt", "4a", 0, 0, 0], ["Pt", "8e", 0.25, 0.25, 0], ["S", "16m", 0, 0.168, 0.1098]], "relaxed_in": "r²SCAN+rVV10", "starting_structure": "a measured one from the Crystallography Open Database"}, "values": {"refractive_index_at_long_wavelengths": 2.47, "electronic_permittivity": 6.12, "refractive_index_at_589_nm": 2.66, "refractive_index_at_589_nm_by_polarisation": {"along a": 2.7, "along b": 2.71, "along c": 2.57}, "birefringence_at_long_wavelengths": 0.156, "birefringence_at_589_nm": 0.136, "abbe_number": 8.5, "onset_of_direct_absorption_at_1_per_μm_eV": 2.77, "onset_above_band_gap_eV": 0.16, "onset_of_direct_absorption_at_10_per_μm_eV": 3.08, "direct_absorption_at_589_nm_per_μm": 0, "efficiency_of_an_ideal_solar_cell_0.5_μm_thick_by_direct_absorption_percent": 6.9}, "ground_state": {"method": "r²SCAN+rVV10", "program": "dft", "energy_above_hull_meV_per_atom": 0, "magnetic_order": "none"}, "notes_on_the_results": {"notes": ["Every transition is moved up by 0.88 eV, which makes the least direct gap 2.76 eV, as in HSE06. The band gap in HSE06 is 2.61 eV, and without phonons nothing is absorbed between the two.", "The transition across r²SCAN+rVV10's least direct gap, at a point near k = (0, 0.86, 1), is weak: its Kane energy 2|p|²/m is 0.48 eV, as a mean over polarisations (0.00 along a, 0.00 along b and 1.4 along c). The first transition at that point whose mean Kane energy is 1 eV or more lies 1.02 eV higher.", "Some polarisation reaches 1 per μm at 2.76 eV, and at 3.10 eV all of them do, a spread of 0.34 eV. By axis, it is first reached at 3.09 eV along a, 3.01 eV along b and 2.76 eV along c.", "Up to 10 eV, the mean ε₂, smoothed, has 5 peaks, of which the lowest in energy and the most prominent are 2.5 at 3.4 eV, 12 at 4.1 eV, 5.8 at 5.9 eV and 5.5 at 6.7 eV.", "Sunlight (AM1.5G) offers 4.9 mA/cm² above the band gap of 2.61 eV, of which a film 500 nm thick on a mirror, with no reflection at its front, absorbs 3.3 by direct transitions. With only the radiative loss of a perfect absorber with that gap, a film's efficiency would be 6.9%.", "The remaining notes are on the crystal's structure and ground state.", "Learned potentials relaxed some other structures of this formula and put them higher, and DFT didn't calculate them, so one may still be lower."]}, "run_times": {"this_property": ["HSE06 single point with band energies (9 atoms, 45 k-points, bands at 11 k-points): 22 s on 16 vCPUs (AMD EPYC).", "r²SCAN+rVV10 single point with independent-particle optics, 2 runs (9 atoms, 105 k-points): 21 s (1 k-point for the optics, 32 empty bands) and 2.4 min (58 empty bands) on 4 vCPUs (AMD EPYC).", "Together these used 17 vCPU-minutes."]}}